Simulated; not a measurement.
{"formula": "Cd8Te7Se", "space_group": "F-43m", "property": "point defect", "of": {"defect": "interstitial Se"}, "method": {"name": "HSE06 supercell at one k-point, with the atoms relaxed from where r²SCAN+rVV10 left them after a search in PBEsol, and corrected for its size, with r²SCAN+rVV10's changes of energy in a larger supercell of 128 atoms", "program": "VASP 6.6.1, with our DFT code for the band gap and the permittivities, and pydefect 0.10.1 for the correction", "known_error": "This sort of defect wasn't checked systematically, but donors' levels deeper than 0.1 eV were 0.3 eV from measured ones on average, and anion vacancies' 0.5 eV; those tests had no larger supercell and no relaxation in the hybrid."}, "notes": ["Charges from +2 to −2 were calculated, in a supercell of 64 atoms whose images lie 12.9 Å apart. There, at one mean-value k-point, away from Γ, VASP relaxed 40 defect structures with PBEsol, and then, with r²SCAN+rVV10, the best at each charge that the defect held. A relaxation stops, often at its first step in the second functional, once it is predicted to gain under 4 meV more in the first or 8 meV in the second, and that gain is counted. One that runs out of steps may have up to 50 meV left. The size correction (after Kumagai and Oba) uses a static permittivity of 10.5.", "Only its likeliest places were calculated, so a lower one may have been missed. Only the nearest neighbours are listed, so longer bonds may be left out.", "The remaining notes are on the crystal's structure and ground state.", "Without spin–orbit coupling, a narrow gap in r²SCAN+rVV10 of a compound of Sb, Te, Hg or Tl can be too wide as well as too narrow.", "With spin–orbit coupling a gap in r²SCAN+rVV10 is usually too narrow, so it needn't be nearer the real one than the gap without."], "caution": "The crystal's structure or ground state is in some doubt; see the notes after the results.", "structure": {"cell": {"a": 12.931}, "sites": [["Cd", "16e", 0.1254, 0.1254, 0.1254], ["Cd", "16e", 0.6201, 0.6201, 0.6201], ["Te", "4a", 0, 0, 0], ["Te", "24g", 0.5011, 0.25, 0.25], ["Se", "4b", 0.5, 0.5, 0.5]], "relaxed_in": "r²SCAN+rVV10", "starting_structure": "an ordered model of a disordered alloy, made by putting other elements into a structure from the Materials Project or the Crystallography Open Database and relaxing it with the learned potential PET-OMat"}, "values": {"host_band_gap_eV": 1.4, "stable_charges": [0], "transition_levels": []}, "ground_state": {"method": "r²SCAN+rVV10", "program": "our DFT code", "energy_above_hull_meV_per_atom": 7, "magnetic_order": "none"}, "notes_on_the_results": {"notes": ["VASP then relaxed the perfect cell and five of the defect's structures in HSE06, on the same lattice but without dispersion forces. The perfect cell's atoms moved by up to 0.01 Å, which gained 0.00 eV, and the defect's structures were given the same moves beforehand. The valence-band top is the perfect cell's highest level, moved by r²SCAN's step from its k-point to the true top. The gap of 1.40 eV is HSE06's by our DFT code on r²SCAN's structure, plus the 0.01 eV by which relaxing widened it at the cell's k-point. These values leave out spin–orbit coupling, which narrows the ground state's gap by 0.25 eV.", "With r²SCAN+rVV10, VASP also relaxed the states that are stable or nearly so in a larger supercell, of 128 atoms whose images lie 18.3 Å apart, and corrected them likewise. That changed their energies by +0.17 eV at +2, +0.03 eV at +1 and +0.07 eV at 0. HSE06 wasn't run in that cell, and its energies at those charges are given the same changes.", "The defect is neutral at every Fermi level, with no level found in the gap. No positive state was found to be stable in the gap (though the crossing (+2/0) lies only 0.01 eV inside the valence band). No negative state was found to be stable in the gap.", "Counting from the valence-band top, the study from r²SCAN+rVV10's energies, in HSE06's gap of 1.39 eV on r²SCAN's structure, has no level in the gap.", "At a charge of 0, it has 1 Se at 2.37 Å and 2 Cd at 2.64 to 2.69 Å, and one Se atom has moved 1.3 Å away from it.", "At a charge of +2 it can rearrange, but the best such structure that was found misses being stable by 0.02 eV where it comes nearest: it has 3 Te at 2.70 Å and 3 Cd at 3.11 Å.", "The defect's own relaxation in HSE06 gained 0.02 eV at +2, 0.02 eV at +1, 0.01 eV at 0, 0.12 eV at −1 and 0.01 eV at −2.", "The remaining notes are on the crystal's structure and ground state.", "The ground state's band edges weren't searched for again with spin–orbit coupling, so its gap with that may be too wide."]}, "run_times": {"this_property": ["Our DFT code, r²SCAN single point, 2 runs (16 atoms): 13 s (16 k-points) and 24 s (4×4×4 k-mesh) on 4 vCPUs (AMD EPYC).", "Our DFT code, r²SCAN single point with band energies, 3 runs (16 atoms): from 15 s (16 k-points, bands at 2 k-points) to 37 s (16 k-points, bands at 22 k-points) on 4 vCPUs (AMD EPYC), summing to 67 s.", "Our DFT code, HSE06 single point with band energies (16 atoms, 3×3×3 k-mesh, bands at 1 k-point): 1.8 min on 16 vCPUs (AMD EPYC).", "Our DFT code, r²SCAN DFPT Γ-point phonons, permittivity and Born charges with their ground state (16 atoms, 4×4×4 k-mesh, 6×6×6 k-mesh for the density and further k-points of its own for the field's response): 3.1 min on 16 vCPUs (AMD EPYC).", "pydefect, finite-size charge corrections, 37 runs: 2 to 4 s each on 4 vCPUs, summing to 95 s.", "Its runs, timed or not, include those on the perfect crystal, and the semilocal search for the defect's structures."]}}